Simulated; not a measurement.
{"formula": "C5H5CuN4", "space_group": "Pca2_1", "property": "refractive index and optical absorption", "method": {"name": "r²SCAN+rVV10 by independent particles, moved to HSE06's gap, without excitons, local fields, phonons or spin–orbit coupling", "program": "dft", "known_error": "In our tests on 54 crystals with direct gaps over 1.2 eV, it missed the refractive index measured below the gap by 3% on average, while Abbe numbers were about a quarter too high, and absorption near the edge was often only half the measured."}, "notes": ["Local fields, which are strong in a molecule or a molecular ion, would lower the index most along its bonds, and can halve the birefringence.", "The onsets share the error of HSE06's gap. In our tests on 80 compounds of Cu or Ag, HSE06 missed the measured gap by 0.35 eV on average, and was usually too narrow.", "The remaining notes are on the crystal's structure and ground state.", "The gap in r²SCAN+rVV10 is typically 20 to 30% too narrow, by our tests."], "caution": "The crystal's structure or ground state is in some doubt; see the notes after the results.", "values": {"refractive_index_at_long_wavelengths": 1.91, "electronic_permittivity": 3.65, "refractive_index_at_589_nm": 2.02, "refractive_index_at_589_nm_by_polarisation": {"along a": 2.07, "along b": 2.14, "along c": 1.82}, "birefringence_at_long_wavelengths": 0.262, "birefringence_at_589_nm": 0.323, "abbe_number": 9.2, "onset_of_direct_absorption_at_1_per_μm_eV": 3.07, "onset_above_band_gap_eV": 0.05, "onset_of_direct_absorption_at_10_per_μm_eV": 3.16, "direct_absorption_at_589_nm_per_μm": 0, "efficiency_of_an_ideal_solar_cell_0.5_μm_thick_by_direct_absorption_percent": 3.7}, "structure": {"cell": {"a": 11.292, "b": 6.812, "c": 7.896}, "sites": [["Cu", "4a", 0.0115, 0.2145, 0], ["C", "4a", -0.0002, 0.9804, 0.3361], ["C", "4a", 0.1308, 0.4155, 0.5503], ["C", "4a", 0.166, 0.5608, 0.9319], ["C", "4a", 0.2307, 0.6675, 0.4233], ["C", "4a", 0.2361, 0.3033, 0.556], ["N", "4a", 0.0034, 0.0989, 0.2284], ["N", "4a", 0.1281, 0.5946, 0.4855], ["N", "4a", 0.1609, 0.3795, 0.9986], ["N", "4a", 0.2358, 0.1198, 0.6168], ["H", "4a", 0.0498, 0.3554, 0.6032], ["H", "4a", 0.0843, 0.622, 0.883], ["H", "4a", 0.1605, 0.0613, 0.6644], ["H", "4a", 0.1855, 0.054, 0.139], ["H", "4a", 0.2285, 0.814, 0.3707]], "relaxed_in": "r²SCAN+rVV10", "starting_structure": "a measured one from the Crystallography Open Database"}, "ground_state": {"method": "r²SCAN+rVV10", "program": "dft", "energy_above_hull_meV_per_atom": 196, "magnetic_order": "none"}, "notes_on_the_results": {"notes": ["Every transition is moved up by 1.19 eV, which makes the least direct gap 3.06 eV, as in HSE06. The band gap in HSE06 is 3.02 eV, and without phonons nothing is absorbed between the two.", "The transition across r²SCAN+rVV10's least direct gap, at Γ, is weak: its Kane energy 2|p|²/m is 0.11 eV, as a mean over polarisations (0.34 along a, 0.00 along b and 0.00 along c). The first transition at that point whose mean Kane energy is 1 eV or more lies 2.13 eV higher.", "The polarisations' onsets lie close together: their spread, from where one reaches 1 per μm to where all do, is 0.08 eV.", "Up to 10 eV, the mean ε₂, smoothed by 0.1 eV, has 5 peaks, of which the lowest in energy and the most prominent are 3.1 at 3.3 eV, 2.8 at 4.4 eV, 5.1 at 5.8 eV and 3.2 at 8.2 eV.", "Sunlight (AM1.5G) offers 1.8 mA/cm² above the band gap of 3.02 eV, of which a film 500 nm thick on a mirror, with no reflection at its front, absorbs 1.5. With only the radiative loss of a perfect absorber with that gap, a film's efficiency would be 3.7%.", "The remaining notes are on the crystal's structure and ground state.", "Its volume ends 7% smaller than in the measured structure from which it began."]}, "run_times": {"this_property": ["HSE06 single point with band energies (60 atoms, 18 k-points, bands at 8 k-points): 55 s on 32 vCPUs (AMD EPYC).", "r²SCAN+rVV10 single point with independent-particle optics (60 atoms, 36 k-points, 274 bands, k·p interpolation between the k-points): 78 s on 16 vCPUs (AMD EPYC).", "r²SCAN+rVV10 single point with independent-particle optics (60 atoms, 36 k-points, 1 k-point for the optics, 78 empty bands): 52 s on 16 vCPUs (AMD EPYC).", "Together these used 64 vCPU-minutes."]}}